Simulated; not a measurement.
{"material": "amorphous As₃₉Se₅₂Te₉", "nominal_atomic_percent": {"As": 39.0, "Se": 52.0, "Te": 9.0}, "how_its_cells_were_made": "A learned potential (a NEP) cooled 6 melts of about 100 atoms (starting temperature 1200 K) at 0.7 K/ps, under 0.3 GPa, and another, PET-MAD, annealed them. VASP, in r²SCAN+rVV10 without spin, then relaxed each glass's atoms and volume at 0 K. The melts were cooled under a load, which was chosen to bring six trial glasses near their measured densities. So fast a quench leaves more disorder than a real glass has, and the composition may really crystallise or unmix.", "cells": 6, "density": {"method": "The volume that VASP's r²SCAN+rVV10 gave after the learned potential's quench.", "known_error": "It was about 4% under the measured density in 32 chalcogenide glasses and films.", "g_per_cm3": 4.65}, "thermal_conductivity": {"method": "Calculated by the harmonic theory of Allen and Feldman, in r²SCAN+rVV10 without spin, by our plane-wave PAW DFT code. That relaxed each cell's atoms again at its volume, to 0.003 eV/Å, and found its force constants by perturbation theory, at 300 eV and Γ. They were interpolated to 4×4×4 wavevectors, with the long-ranged forces of the Born charges. Those forces are left out in cell 1, and the levels there are smeared by 0.05 eV. A mode's diffusivity sums its couplings to the others by the heat flux, and we gave that sum's delta function a Gaussian's standard deviation of 0.36 to 0.37 meV, which is four spacings of the lower half of the modes. The modes have Bose–Einstein statistics, and the structure is frozen at every temperature. Anharmonicity, the long free paths of sound waves, any electrons' heat and a film's interfaces are left out.", "known_error": "It usually reads low, and it failed its check on changes. For about 35 chalcogenide glasses and films at room temperature, it gave a median of about 0.75 of the measured value, and 0.6 to 1.15 for eight in ten. Most bulk selenides read about 0.7, as did Ge₂Sb₂Te₅, the best-measured film, while one laboratory's films and two Te-rich glasses mostly read high. It followed the changes among bulk Ge–Ga–Se glasses, but among like tellurides it did worse than assuming none. Other temperatures are unchecked, and many such glasses soften or crystallise below 600 K.", "numerical_tests": "In tests on about ten chalcogenide cells, another k-point moved the value at 300 K by up to 4%, and the recommended 500 eV by about 1% at most. Leaving out the Born charges' forces lowered it by 2 to 6%. VASP's force constants, with our own sum, gave 7% more in one cell. Twice the atoms moved GeSe₂'s by −1 ± 3%.", "cautions": ["Some of these results are doubtful; see the notes after them."], "at_300_k_w_per_m_k": 0.149, "its_standard_error_over_the_cells": 0.004, "by_cell_at_300_k_w_per_m_k": {"1": 0.157, "2": 0.144, "3": 0.153, "4": 0.132, "5": 0.154, "6": 0.154}, "thermal_diffusivity_at_300_k_mm2_per_s": 0.11, "by_temperature_w_per_m_k": {"100 K": 0.135, "150 K": 0.143, "200 K": 0.146, "250 K": 0.148, "300 K": 0.149, "400 K": 0.15, "500 K": 0.151, "600 K": 0.151}, "notes_on_the_results": {"cautions": ["In cell 6, some interpolated modes away from Γ are imaginary, and are left out.", "Cell 1: Its response to a field was very uneven, or off by over 10% by the program's estimate, so it was run again without the field."]}}, "minimum_thermal_conductivity": {"method": "Cahill and Pohl's formula, for comparison, with the speeds of sound from Voigt's averages of VASP's r²SCAN+rVV10 elastic constants. For those a learned potential proposed how the ions follow a strain.", "known_error": "It reads high. For about 35 chalcogenides, the value at 300 K was a median 1.3 times the measured one, and 1.1 to 2.1 for eight in ten. Such cells' Young's moduli average about 14% under the measured ones, so the speeds are probably a little low.", "longitudinal_and_transverse_speeds_km_per_s": [2.24, 1.19], "at_300_k_w_per_m_k": 0.27, "at_high_temperature_w_per_m_k": 0.27}, "thermodynamics": {"method": "Our harmonic sums over the same r²SCAN+rVV10 modes of our DFT code, at constant volume.", "known_error": "They weren't checked against measurements. They leave out anharmonicity, expansion, the glass transition and the configurational entropy.", "heat_capacity_j_per_g_k": {"100 K": 0.218, "150 K": 0.257, "200 K": 0.276, "250 K": 0.285, "300 K": 0.291, "400 K": 0.297, "500 K": 0.3, "600 K": 0.301}, "vibrational_entropy_at_300_k_j_per_k_and_mole_of_atoms": 42.8, "zero_point_energy_mev_per_atom": 25.1}, "vibrations": {"method": "Our sums over the same harmonic r²SCAN+rVV10 modes and Allen–Feldman diffusivities of our DFT code, with the cells pooled. A participation ratio is 1 where all atoms share a mode's energy equally.", "known_error": "They weren't checked against measurements. In four cells of various glasses, VASP's wavenumbers agreed within about 5 cm⁻¹ (root mean square). So small a cell describes the lowest band poorly, and overstates a localised mode's participation ratio.", "columns": ["per cent of the modes", "their mean diffusivity in mm²/s", "per cent of the conductivity at 300 K", "their mean participation ratio at Γ", "per cent of the infrared intensity at Γ, by the Born charges of cells 2, 3, 4, 5 and 6"], "by_wavenumber_per_cm": {"0 to 20": [3.0, 0.436, 12.5, 0.38, 0.4], "20 to 40": [9.9, 0.273, 25.5, 0.48, 1.7], "40 to 60": [11.6, 0.19, 20.9, 0.47, 3.0], "60 to 80": [10.9, 0.137, 14.2, 0.44, 3.3], "80 to 100": [9.8, 0.103, 9.4, 0.41, 3.9], "100 to 120": [8.3, 0.071, 5.5, 0.33, 4.1], "120 to 140": [5.1, 0.038, 1.8, 0.21, 3.3], "140 to 160": [2.6, 0.02, 0.5, 0.09, 4.7], "160 to 180": [1.8, 0.025, 0.4, 0.06, 5.7], "180 to 200": [3.9, 0.022, 0.8, 0.11, 11.6], "200 to 220": [7.7, 0.037, 2.5, 0.18, 25.2], "220 to 240": [9.4, 0.037, 3.0, 0.22, 17.8], "240 to 260": [9.7, 0.026, 2.2, 0.2, 9.2], "260 to 280": [5.9, 0.018, 0.9, 0.13, 5.3], "280 to 300": [0.4, 0.002, 0.0, 0.06, 0.5], "300 to 320": [0.1, 0.001, 0.0, 0.02, 0.1]}}, "dielectric_response": {"method": "Perturbation theory in r²SCAN+rVV10 by our DFT code, on one shifted k-point, with the ions' part from the harmonic modes at Γ. One soft mode can dominate that part in a cell, so these are medians over cells 2, 3, 4, 5 and 6.", "known_error": "These weren't checked against measurements, and defect levels in a quenched cell's gap can inflate them. In 99 chalcogenide cells the electronic constant was a median 6% above that of a method in VASP, and the static one 9%. In cells 2, 3, 4, 5 and 6, the program warned that the k-points may be too few for this response.", "electronic_dielectric_constant": 10.0, "static_dielectric_constant": 15.6, "mean_born_charges_e": {"As": 1.67, "Se": -1.23, "Te": -0.06}}, "run_times": ["r²SCAN+rVV10 relaxation, perturbation theory with a field and Allen–Feldman sums in our DFT code, 6 runs (98 to 102 atoms): 994 to 1,309 s each on 16 vCPUs (AMD EPYC).", "r²SCAN+rVV10 relaxation, perturbation theory and Allen–Feldman sums in our DFT code (98 atoms): 842 s on 16 vCPUs (AMD EPYC)."]}